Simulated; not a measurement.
{"formula": "Ag2GaBSe4", "space_group": "I-4", "property": "point defect", "of": {"defect": "Ag vacancy", "site": ["Ag", "2c", 0, 0.5, 0.25]}, "method": {"name": "r²SCAN supercell at one k-point, searched from several starting structures in PBEsol, corrected for its size, and set against HSE06's band edges", "program": "VASP 6.6.1, with our DFT code for the band edges and the permittivity, and pydefect 0.10.1 for the correction", "known_error": "This sort of defect wasn't checked systematically, but donors' levels deeper than 0.1 eV were 0.4 eV from measured ones on average, and anion vacancies' 0.6 eV; formation energies were 0.5 eV off for Schottky and Frenkel pairs, nearly all in halides, and a like calculation of neutral oxygen vacancies was 0.8 eV off."}, "notes": ["The remaining notes are on the crystal's structure and ground state.", "r²SCAN puts Cu's and Ag's filled d levels too high, so such a compound's gap is typically 0.6 to 1.1 eV too narrow, and can close."], "structure": {"cell": {"a": 5.883, "c": 10.154}, "sites": [["Ag", "2a", 0, 0, 0], ["Ag", "2c", 0, 0.5, 0.25], ["Ga", "2b", 0, 0, 0.5], ["B", "2d", 0, 0.5, 0.75], ["Se", "8g", 0.1935, 0.2786, 0.6366]], "relaxed_in": "r²SCAN", "starting_structure": "a calculated one from the Alexandria database"}, "values": {"host_band_gap_eV": 1.93, "stable_charges": [0, -1], "transition_levels": [{"charges": "0/-1", "above_valence_band_eV": 0.06, "below_conduction_band_eV": 1.87, "kind": "shallow acceptor"}], "formation_energy_with_fermi_level_at_valence_band_top_eV": {"0": 0.76, "-1": 0.81}, "formation_energy_with_fermi_level_in_mid_gap_eV": -0.15, "growth_for_these_energies": {"favours_the_defect": "most", "chemical_potentials_from_elements_at_0_K_eV": {"Ag": -0.16}, "in_equilibrium_with": ["the phases into which the crystal would decompose, in its place", "solid BSe from our own calculations", "solid BSe₂ from the Materials Project", "solid Ag₉GaSe₆ from the Materials Project", "solid AgGaSe₂ from the Materials Project"]}}, "ground_state": {"method": "r²SCAN", "program": "our DFT code", "energy_above_hull_meV_per_atom": 29, "magnetic_order": "none"}, "notes_on_the_results": {"notes": ["Charges from +1 to −1 were calculated, in a supercell of 48 atoms whose images lie 10.6 Å apart. There, at one mean-value k-point, away from Γ, VASP relaxed seven defect structures with PBEsol, and then, with r²SCAN, the best at each charge that the defect held. A relaxation stops, often at its first step in the second functional, once it is predicted to gain under 4 meV more in the first or 8 meV in the second, and that gain is counted. One that runs out of steps may have up to 50 meV left. The size correction (after Kumagai and Oba) uses a static permittivity of 10.1 to 11.0 by axis. Of two sites it is on the one that is lowest at a charge of −1, by 0.10 eV in PBEsol. Its other charges were started only there, and on another site its levels may differ.", "Aligned by the mean electrostatic potential, HSE06's valence-band top lies 0.39 eV below r²SCAN's, and its conduction-band bottom 0.23 eV above r²SCAN's, whose gap is 1.31 eV with the supercell's settings. Unless it is said below, a deep level stays put while those edges move, so its depth changes by that edge's shift.", "The level (0/−1) is shallow: no deeper state of its hole was found by a search that began in PBEsol, and a hydrogen-like model with a calculated band mass of 0.5 free-electron masses binds it by roughly 0.059 eV.", "At a charge of −1, its 4 nearest Se (at first 2.70 Å away) move about 0.15 Å inwards.", "These energies put the crystal 29 meV per atom above its competing phases of other formulas, which is within the functional's error, so it is taken as level with them, which narrows the chemical potentials' range or fixes them.", "With the Fermi level less than 1.12 eV below the conduction-band bottom its energy is below zero, so it would form until it had pushed the Fermi level back."]}, "run_times": {"this_property": ["Our DFT code, r²SCAN single point (8 atoms, 4×4×4 k-mesh): 5 s on 4 vCPUs (AMD EPYC 9R45).", "Our DFT code, HSE06 single point with band energies (8 atoms, 5×5×5 k-mesh, bands at 1 k-point): 82 s on 16 vCPUs (AMD EPYC).", "Our DFT code, r²SCAN single point with band energies (8 atoms, 5×5×5 k-mesh, bands at 4 k-points): 12 s on 4 vCPUs (AMD EPYC).", "Our DFT code, r²SCAN DFPT Γ-point phonons, permittivity and Born charges with their ground state (8 atoms, 128 k-points, 432-point k-mesh for the density and further k-points of its own for the field's response): 77 s on 16 vCPUs (AMD EPYC).", "pydefect, finite-size charge corrections, 6 runs: 2 to 3 s each on 4 vCPUs (AMD EPYC), summing to 16 s.", "Its runs, timed or not, include those on the perfect crystal, and any on an element, but not those behind its hull of competing phases."]}}